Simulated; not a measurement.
{"material": "amorphous Zr₀.₇La₀.₃O₁.₈₅ on Si", "family": "amorphous insulators on silicon, germanium and other cubic channels", "design": {"channel": "Si", "host": "Zr", "guest": "La", "share": 0.3, "nitrogen": 0}, "what": "one periodic stack of amorphous Zr₀.₇La₀.₃O₁.₈₅ and Si(001), with two interfaces", "formula": "La12Zr28O90Si88", "method": "A stack is periodic, with two abrupt interfaces on Si(001), and has no native oxide, interlayer, hydrogen or fixed charge. The insulator has just enough extra anions to take the electrons of the faces' cut bonds. The insulator was melted and quenched between the faces by the learned potential PET-MAD, with every mass set to 25 u, under restraints that keep the channel whole, its back bonds free of anions, the anions apart and the film unpolarised. Then r²SCAN relaxed it for up to about eight steps at one k-point, with the channel's inner planes held, and lined up the two sides by the potentials at their atoms. The insulator's edges are medians over 6 cells of the glass alone, which PET-MAD quenched and r²SCAN relaxed. They are from PBE0 with 1/ε∞ of exact exchange, in one snapshot of PET-MAD's zero-point and 300 K vibrations. The channel's edges are HSE06's at r²SCAN's lattice, with the valence edge raised as spin–orbit coupling raises r²SCAN's. The code is our DFT code, but for the channel's lattice and spin–orbit shift and the glass's ε∞, which are VASP's.", "check_against_measurements": {"summary": "This method failed its check, against internal photoemission from one group on 12 channels and photoemission from seven groups on silicon. Between channels, a change in the insulator's conduction edge over the channel's valence edge was 0.68 eV off (root mean square), where 0.5 was allowed and predicting no change gives 0.70. A change of insulator was 0.69 eV off for electrons, against 0.64, and 0.87 for holes, against 0.92. Without silica, both were about twice as far off as predicting no change. Against internal photoemission, the conduction edges of insulators other than silica lay 0.5 eV too low on silicon, on average, and 0.5 eV too high on germanium. Barriers for holes were 0.7 eV too high on average, and Al₂O₃'s and HfO₂'s on silicon 0.9 to 2.3 eV too high. Nine of the alloy channels weren't compared, SiGe among them. The channel's gap, which the barrier for electrons subtracts, is unchecked, as are the density, the permittivity and the bonds.", "properties": {}}, "caveats": ["The potential feels no long-range field, and it sets where the ions near the interface end up, and so the interface's dipole. Melting eight pairs again in r²SCAN moved their mean barriers by up to 0.7 eV, and the standard errors leave that out.", "A stack has a gap if r²SCAN gives it over 0.3 eV at its one k-point. The others are averaged in, and the mean is unsound if they are the majority.", "By our own rule, a cell is partly crystallised if its cations' strongest Bragg peak is over half a perfect crystal's. Glassy ones have 0.15 to 0.4 of it, and some lie between.", "The hybrid's gaps of these glasses can miss those of real films by about 2 eV either way. Silica's is 9.9 eV against a measured 8.9 (Afanas'ev and Stesmans, 2000)."], "why_null": "On silicon, melts by this potential put the conduction edges of Al₂O₃, AlN and ZrO₂ 0.9 to 1.7 eV below those from internal photoemission, so such melts' barriers are left null where the cations are mostly Al or mostly Zr.", "against_photoemission": "This very pair wasn't compared. In the check's ZrO₂ on Si, the insulator's conduction edge over the channel's valence edge is 0.57 eV below the median of 3 series of measurements (whose values span 1.0 eV), and the barrier for holes is 0.30 eV above the median of 3 series of measurements (whose values span 0.6 eV). This design may miss by another amount.", "this_stack": {"electron_barrier_ev": null, "hole_barrier_ev": null, "r2scan_gap_at_one_k_point_ev": 1.22}, "mean_of_all_stacks": {"electron_barrier_ev": null, "hole_barrier_ev": null, "percent_with_a_gap": 80.0}, "partly_crystallised": false, "strongest_bragg_peak_of_the_cations": 0.359, "mean_atom_of_the_channel_faces": {"bonds_to_insulator_anions": 2.0, "bonds_to_insulator_cations": 0.0, "bonds_along_the_face": 0.0, "share_with_under_four_bonds": 0.0}, "largest_force_left_ev_angstrom": 0.144, "quench_ps": 13.8, "structure_from_learned_potential": {"lattice_angstrom": [[10.88, 0.0, 0.0], [0.0, 10.88, 0.0], [0.0, 0.0, 31.368]], "sites_fractional": [["Si", 0.9826, 0.9725, 0.4298], ["Si", 0.28, 0.2641, 0.4319], ["Si", 0.9857, 0.4923, 0.4317], ["Si", 0.2851, 0.7721, 0.4402], ["Si", 0.499, 0.9771, 0.4369], ["Si", 0.7716, 0.296, 0.4457], ["Si", 0.4802, 0.4816, 0.4373], ["Si", 0.7778, 0.7618, 0.4306], ["Si", 0.1285, 0.3734, 0.392], ["Si", 0.3866, 0.1178, 0.3919], ["Si", 0.1353, 0.8687, 0.3922], ["Si", 0.3765, 0.6258, 0.3934], ["Si", 0.631, 0.3814, 0.3946], ["Si", 0.8697, 0.1335, 0.3972], ["Si", 0.6309, 0.8718, 0.3903], ["Si", 0.8776, 0.6221, 0.386], ["Si", 0.9992, 0.248, 0.3494], ["Si", 0.2528, 0.0008, 0.348], ["Si", 0.0067, 0.7501, 0.3466], ["Si", 0.2499, 0.5024, 0.3483], ["Si", 0.5066, 0.2513, 0.3491], ["Si", 0.7511, 0.0065, 0.3489], ["Si", 0.5017, 0.7482, 0.3479], ["Si", 0.7472, 0.4997, 0.3462], ["Si", 0.125, 0.125, 0.3035], ["Si", 0.375, 0.375, 0.3035], ["Si", 0.125, 0.625, 0.3035], ["Si", 0.375, 0.875, 0.3035], ["Si", 0.625, 0.125, 0.3035], ["Si", 0.875, 0.375, 0.3035], ["Si", 0.625, 0.625, 0.3035], ["Si", 0.875, 0.875, 0.3035], ["Si", 0.0, 0.0, 0.2601], ["Si", 0.25, 0.25, 0.2601], ["Si", 0.0, 0.5, 0.2601], ["Si", 0.25, 0.75, 0.2601], ["Si", 0.5, 0.0, 0.2601], ["Si", 0.75, 0.25, 0.2601], ["Si", 0.5, 0.5, 0.2601], ["Si", 0.75, 0.75, 0.2601], ["Si", 0.125, 0.375, 0.2168], ["Si", 0.375, 0.125, 0.2168], ["Si", 0.125, 0.875, 0.2168], ["Si", 0.375, 0.625, 0.2168], ["Si", 0.625, 0.375, 0.2168], ["Si", 0.875, 0.125, 0.2168], ["Si", 0.625, 0.875, 0.2168], ["Si", 0.875, 0.625, 0.2168], ["Si", 0.0, 0.25, 0.1734], ["Si", 0.25, 0.0, 0.1734], ["Si", 0.0, 0.75, 0.1734], ["Si", 0.25, 0.5, 0.1734], ["Si", 0.5, 0.25, 0.1734], ["Si", 0.75, 0.0, 0.1734], ["Si", 0.5, 0.75, 0.1734], ["Si", 0.75, 0.5, 0.1734], ["Si", 0.125, 0.125, 0.1301], ["Si", 0.375, 0.375, 0.1301], ["Si", 0.125, 0.625, 0.1301], ["Si", 0.375, 0.875, 0.1301], ["Si", 0.625, 0.125, 0.1301], ["Si", 0.875, 0.375, 0.1301], ["Si", 0.625, 0.625, 0.1301], ["Si", 0.875, 0.875, 0.1301], ["Si", 0.9995, 0.998, 0.0852], ["Si", 0.2491, 0.251, 0.0844], ["Si", 0.996, 0.4993, 0.086], ["Si", 0.2501, 0.752, 0.0856], ["Si", 0.491, 0.0049, 0.0861], ["Si", 0.7562, 0.248, 0.0851], ["Si", 0.5049, 0.4925, 0.0874], ["Si", 0.7518, 0.7505, 0.0871], ["Si", 0.1112, 0.3678, 0.0416], ["Si", 0.3724, 0.1291, 0.0376], ["Si", 0.1243, 0.8774, 0.04], ["Si", 0.3728, 0.6114, 0.0466], ["Si", 0.6332, 0.3746, 0.0415], ["Si", 0.8746, 0.1176, 0.0394], ["Si", 0.6131, 0.8686, 0.0473], ["Si", 0.8779, 0.6301, 0.0418], ["Si", 0.0085, 0.2313, 0.9914], ["Si", 0.2209, 0.0244, 0.9946], ["Si", 0.0274, 0.725, 0.9963], ["Si", 0.2279, 0.5085, 0.0039], ["Si", 0.5351, 0.2277, 0.9979], ["Si", 0.7227, 0.9977, 0.0031], ["Si", 0.5094, 0.7221, 0.0054], ["Si", 0.7324, 0.5293, 0.999], ["O", 0.1075, 0.8704, 0.7169], ["Zr", 0.7652, 0.0872, 0.7141], ["O", 0.6305, 0.9724, 0.6133], ["O", 0.6598, 0.0122, 0.7942], ["Zr", 0.8895, 0.4358, 0.9019], ["O", 0.4381, 0.4948, 0.5804], ["O", 0.7008, 0.5664, 0.567], ["O", 0.8318, 0.9536, 0.5344], ["O", 0.2331, 0.2103, 0.4778], ["O", 0.6004, 0.835, 0.54], ["O", 0.6261, 0.2101, 0.7375], ["Zr", 0.2115, 0.9631, 0.832], ["O", 0.2794, 0.4381, 0.962], ["Zr", 0.527, 0.8573, 0.6472], ["Zr", 0.4604, 0.1506, 0.7165], ["O", 0.2717, 0.9536, 0.9533], ["Zr", 0.0572, 0.7667, 0.7746], ["Zr", 0.294, 0.1109, 0.6208], ["O", 0.5902, 0.1191, 0.8814], ["O", 0.447, 0.4848, 0.8835], ["O", 0.8047, 0.9078, 0.7444], ["La", 0.7192, 0.7362, 0.9147], ["Zr", 0.3347, 0.576, 0.6302], ["Zr", 0.009, 0.9905, 0.5325], ["O", 0.7624, 0.9302, 0.9588], ["O", 0.2342, 0.1282, 0.8023], ["O", 0.519, 0.2997, 0.8217], ["O", 0.5907, 0.9983, 0.7011], ["O", 0.2439, 0.8338, 0.7899], ["O", 0.6296, 0.3461, 0.5946], ["O", 0.1885, 0.449, 0.5274], ["O", 0.2391, 0.6614, 0.5789], ["O", 0.9004, 0.9859, 0.6731], ["O", 0.4419, 0.7741, 0.964], ["Zr", 0.3412, 0.8261, 0.9132], ["La", 0.9548, 0.1588, 0.6238], ["O", 0.3513, 0.2717, 0.8823], ["O", 0.3879, 0.3622, 0.4483], ["O", 0.5107, 0.5224, 0.4863], ["O", 0.767, 0.1952, 0.6626], ["O", 0.4748, 0.7899, 0.7101], ["Zr", 0.6101, 0.5179, 0.6196], ["O", 0.9724, 0.7073, 0.6467], ["O", 0.1625, 0.1442, 0.6621], ["O", 0.4954, 0.843, 0.7994], ["O", 0.149, 0.8553, 0.8801], ["Zr", 0.6346, 0.5667, 0.7212], ["O", 0.2629, 0.6515, 0.897], ["O", 0.9407, 0.6725, 0.7343], ["O", 0.7377, 0.3294, 0.8848], ["Zr", 0.8048, 0.6075, 0.8112], ["O", 0.8819, 0.1445, 0.7582], ["O", 0.2935, 0.2385, 0.5734], ["Zr", 0.0894, 0.4559, 0.8058], ["La", 0.812, 0.7285, 0.539], ["O", 0.7317, 0.6965, 0.4736], ["La", 0.4668, 0.6272, 0.8242], ["O", 0.395, 0.8736, 0.4523], ["O", 0.3322, 0.0123, 0.7248], ["O", 0.7904, 0.5083, 0.9513], ["O", 0.7709, 0.1507, 0.577], ["O", 0.9547, 0.5619, 0.5467], ["O", 0.7072, 0.2834, 0.4925], ["Zr", 0.633, 0.1675, 0.6181], ["O", 0.6735, 0.6931, 0.7689], ["O", 0.4761, 0.5161, 0.6715], ["O", 0.368, 0.9667, 0.8668], ["Zr", 0.3053, 0.4775, 0.7304], ["O", 0.6946, 0.7611, 0.6849], ["O", 0.6349, 0.1153, 0.987], ["O", 0.0525, 0.0165, 0.4734], ["Zr", 0.8465, 0.9692, 0.8101], ["Zr", 0.5357, 0.3116, 0.8887], ["La", 0.7389, 0.2783, 0.8015], ["Zr", 0.5577, 0.9552, 0.8494], ["O", 0.281, 0.7307, 0.6628], ["O", 0.0851, 0.6358, 0.823], ["O", 0.4502, 0.1812, 0.6534], ["O", 0.0396, 0.9551, 0.7967], ["O", 0.1382, 0.6232, 0.9893], ["O", 0.518, 0.2927, 0.9524], ["O", 0.2205, 0.4787, 0.668], ["Zr", 0.6121, 0.8607, 0.7501], ["O", 0.2922, 0.4657, 0.7993], ["O", 0.8647, 0.1216, 0.845], ["O", 0.4745, 0.5391, 0.7533], ["O", 0.8919, 0.7775, 0.8117], ["O", 0.0495, 0.5842, 0.4652], ["O", 0.8839, 0.6226, 0.8809], ["Zr", 0.3318, 0.2847, 0.8159], ["O", 0.5248, 0.1354, 0.5618], ["O", 0.2594, 0.7147, 0.4878], ["O", 0.1046, 0.41, 0.7444], ["O", 0.9851, 0.7516, 0.9472], ["La", 0.1398, 0.8212, 0.6171], ["O", 0.9522, 0.3672, 0.6209], ["Zr", 0.1157, 0.621, 0.5242], ["O", 0.6265, 0.6365, 0.9862], ["La", 0.7871, 0.111, 0.9111], ["O", 0.5186, 0.7957, 0.8851], ["O", 0.7442, 0.4736, 0.7631], ["O", 0.5717, 0.0306, 0.4782], ["La", 0.4567, 0.6838, 0.5333], ["O", 0.6664, 0.6053, 0.8499], ["O", 0.1273, 0.0232, 0.5849], ["La", 0.9938, 0.5003, 0.6764], ["Zr", 0.6472, 0.0093, 0.5379], ["O", 0.9065, 0.4377, 0.8283], ["O", 0.3628, 0.9407, 0.6271], ["O", 0.7322, 0.5111, 0.6684], ["La", 0.1198, 0.0907, 0.7353], ["O", 0.0008, 0.2007, 0.5432], ["O", 0.2203, 0.6457, 0.7423], ["O", 0.7411, 0.9115, 0.8667], ["O", 0.0741, 0.4973, 0.9049], ["La", 0.8359, 0.38, 0.5527], ["Zr", 0.2932, 0.8126, 0.7226], ["Zr", 0.2677, 0.4436, 0.8998], ["O", 0.9435, 0.2832, 0.9471], ["O", 0.3526, 0.285, 0.7431], ["La", 0.4875, 0.3288, 0.5327], ["O", 0.1629, 0.3455, 0.8482], ["Zr", 0.0683, 0.684, 0.8913], ["Zr", 0.8748, 0.8045, 0.6904], ["O", 0.041, 0.807, 0.5438], ["Zr", 0.1644, 0.2749, 0.5311], ["O", 0.116, 0.1277, 0.98], ["O", 0.508, 0.6991, 0.6147], ["O", 0.89, 0.3924, 0.4562], ["O", 0.8823, 0.8663, 0.4449]]}, "structure_after_r2scan": {"lattice_angstrom": [[10.88, 0.0, 0.0], [0.0, 10.88, 0.0], [0.0, 0.0, 31.368]], "sites_fractional": [["Si", 0.9836, 0.9739, 0.4284], ["Si", 0.2809, 0.2699, 0.4333], ["Si", 0.9862, 0.4926, 0.4318], ["Si", 0.2906, 0.7751, 0.4397], ["Si", 0.4994, 0.9846, 0.434], ["Si", 0.7811, 0.2817, 0.4427], ["Si", 0.4874, 0.483, 0.4347], ["Si", 0.7727, 0.7711, 0.4328], ["Si", 0.1288, 0.3747, 0.3924], ["Si", 0.3811, 0.1218, 0.3918], ["Si", 0.1363, 0.8676, 0.3924], ["Si", 0.3795, 0.6276, 0.3929], ["Si", 0.6356, 0.3762, 0.3942], ["Si", 0.8745, 0.131, 0.394], ["Si", 0.6317, 0.8768, 0.3891], ["Si", 0.8739, 0.6257, 0.389], ["Si", 0.0024, 0.2499, 0.3482], ["Si", 0.2514, 0.0008, 0.3477], ["Si", 0.0051, 0.7489, 0.3472], ["Si", 0.251, 0.5031, 0.3482], ["Si", 0.5059, 0.2513, 0.3487], ["Si", 0.7526, 0.0069, 0.3472], ["Si", 0.5031, 0.75, 0.3472], ["Si", 0.7489, 0.501, 0.3467], ["Si", 0.125, 0.125, 0.3035], ["Si", 0.375, 0.375, 0.3035], ["Si", 0.125, 0.625, 0.3035], ["Si", 0.375, 0.875, 0.3035], ["Si", 0.625, 0.125, 0.3035], ["Si", 0.875, 0.375, 0.3035], ["Si", 0.625, 0.625, 0.3035], ["Si", 0.875, 0.875, 0.3035], ["Si", 0.0, 0.0, 0.2601], ["Si", 0.25, 0.25, 0.2601], ["Si", 0.0, 0.5, 0.2601], ["Si", 0.25, 0.75, 0.2601], ["Si", 0.5, 0.0, 0.2601], ["Si", 0.75, 0.25, 0.2601], ["Si", 0.5, 0.5, 0.2601], ["Si", 0.75, 0.75, 0.2601], ["Si", 0.125, 0.375, 0.2168], ["Si", 0.375, 0.125, 0.2168], ["Si", 0.125, 0.875, 0.2168], ["Si", 0.375, 0.625, 0.2168], ["Si", 0.625, 0.375, 0.2168], ["Si", 0.875, 0.125, 0.2168], ["Si", 0.625, 0.875, 0.2168], ["Si", 0.875, 0.625, 0.2168], ["Si", 0.0, 0.25, 0.1734], ["Si", 0.25, 0.0, 0.1734], ["Si", 0.0, 0.75, 0.1734], ["Si", 0.25, 0.5, 0.1734], ["Si", 0.5, 0.25, 0.1734], ["Si", 0.75, 0.0, 0.1734], ["Si", 0.5, 0.75, 0.1734], ["Si", 0.75, 0.5, 0.1734], ["Si", 0.125, 0.125, 0.1301], ["Si", 0.375, 0.375, 0.1301], ["Si", 0.125, 0.625, 0.1301], ["Si", 0.375, 0.875, 0.1301], ["Si", 0.625, 0.125, 0.1301], ["Si", 0.875, 0.375, 0.1301], ["Si", 0.625, 0.625, 0.1301], ["Si", 0.875, 0.875, 0.1301], ["Si", 0.9978, 0.9995, 0.0852], ["Si", 0.2471, 0.252, 0.0844], ["Si", 0.9947, 0.5004, 0.086], ["Si", 0.248, 0.7531, 0.0855], ["Si", 0.4896, 0.0059, 0.0862], ["Si", 0.754, 0.2492, 0.0851], ["Si", 0.5022, 0.4948, 0.0871], ["Si", 0.7493, 0.7523, 0.0872], ["Si", 0.1072, 0.3673, 0.0413], ["Si", 0.369, 0.1292, 0.0377], ["Si", 0.121, 0.878, 0.0398], ["Si", 0.3681, 0.6123, 0.0459], ["Si", 0.629, 0.3751, 0.0414], ["Si", 0.8703, 0.1174, 0.0391], ["Si", 0.6089, 0.8687, 0.0471], ["Si", 0.8741, 0.631, 0.0421], ["Si", 0.0025, 0.2312, 0.9913], ["Si", 0.2157, 0.0269, 0.9951], ["Si", 0.0222, 0.7259, 0.9965], ["Si", 0.2219, 0.5095, 0.0037], ["Si", 0.5304, 0.2277, 0.9983], ["Si", 0.7175, 0.9977, 0.0028], ["Si", 0.5028, 0.7247, 0.0048], ["Si", 0.7267, 0.5317, 0.0], ["O", 0.1012, 0.8884, 0.7138], ["Zr", 0.7515, 0.1103, 0.7119], ["O", 0.6194, 0.023, 0.6139], ["O", 0.6472, 0.0223, 0.7934], ["Zr", 0.876, 0.4378, 0.9026], ["O", 0.4373, 0.5337, 0.579], ["O", 0.6916, 0.6181, 0.5626], ["O", 0.8504, 0.9948, 0.5379], ["O", 0.2391, 0.223, 0.4812], ["O", 0.6271, 0.8856, 0.5394], ["O", 0.6147, 0.2349, 0.7363], ["Zr", 0.1921, 0.9715, 0.8315], ["O", 0.2704, 0.4432, 0.9602], ["Zr", 0.5286, 0.8923, 0.6442], ["Zr", 0.4487, 0.1708, 0.7167], ["O", 0.2661, 0.958, 0.9529], ["Zr", 0.0476, 0.7715, 0.7704], ["Zr", 0.2814, 0.1376, 0.6233], ["O", 0.5775, 0.1213, 0.8801], ["O", 0.438, 0.4897, 0.8835], ["O", 0.7934, 0.9265, 0.7415], ["La", 0.6978, 0.7407, 0.914], ["Zr", 0.3328, 0.6004, 0.6303], ["Zr", 0.0246, 0.0177, 0.5297], ["O", 0.7531, 0.9314, 0.9575], ["O", 0.2199, 0.1339, 0.8009], ["O", 0.5015, 0.2973, 0.8219], ["O", 0.5772, 0.0221, 0.7034], ["O", 0.2335, 0.8476, 0.7887], ["O", 0.6292, 0.3901, 0.5916], ["O", 0.2093, 0.4674, 0.5259], ["O", 0.2088, 0.6641, 0.585], ["O", 0.9018, 0.0222, 0.6743], ["O", 0.4408, 0.7759, 0.9617], ["Zr", 0.3295, 0.831, 0.9126], ["La", 0.9425, 0.1823, 0.621], ["O", 0.3354, 0.28, 0.883], ["O", 0.3892, 0.37, 0.4479], ["O", 0.5241, 0.5279, 0.4831], ["O", 0.755, 0.2228, 0.6613], ["O", 0.4682, 0.8132, 0.7057], ["Zr", 0.6121, 0.562, 0.6175], ["O", 0.9557, 0.7467, 0.6371], ["O", 0.1459, 0.1696, 0.6631], ["O", 0.4904, 0.8432, 0.7958], ["O", 0.1305, 0.8619, 0.8794], ["Zr", 0.618, 0.55, 0.7221], ["O", 0.25, 0.6593, 0.894], ["O", 0.9369, 0.6958, 0.7252], ["O", 0.7227, 0.3339, 0.8856], ["Zr", 0.7884, 0.6121, 0.81], ["O", 0.8685, 0.1614, 0.757], ["O", 0.2858, 0.2657, 0.5762], ["Zr", 0.0695, 0.4584, 0.8098], ["La", 0.8292, 0.7681, 0.5407], ["O", 0.7158, 0.7206, 0.4771], ["La", 0.4382, 0.6351, 0.8243], ["O", 0.4044, 0.8742, 0.4521], ["O", 0.3208, 0.0297, 0.7232], ["O", 0.7831, 0.5106, 0.9519], ["O", 0.7665, 0.1944, 0.5755], ["O", 0.9544, 0.5841, 0.5442], ["O", 0.7303, 0.2459, 0.4902], ["Zr", 0.621, 0.2102, 0.6155], ["O", 0.6724, 0.6961, 0.7561], ["O", 0.4865, 0.5363, 0.6672], ["O", 0.3531, 0.9686, 0.8642], ["Zr", 0.2738, 0.4896, 0.7329], ["O", 0.6949, 0.8203, 0.6711], ["O", 0.6307, 0.1161, 0.9862], ["O", 0.0555, 0.0353, 0.4689], ["Zr", 0.8321, 0.9716, 0.8087], ["Zr", 0.5194, 0.3149, 0.8893], ["La", 0.7239, 0.2775, 0.8039], ["Zr", 0.5439, 0.9598, 0.8473], ["O", 0.2729, 0.7501, 0.6631], ["O", 0.0627, 0.6434, 0.8209], ["O", 0.4421, 0.21, 0.654], ["O", 0.024, 0.9592, 0.7942], ["O", 0.1326, 0.624, 0.9891], ["O", 0.5089, 0.2916, 0.9526], ["O", 0.2217, 0.4975, 0.6694], ["Zr", 0.6045, 0.8698, 0.7463], ["O", 0.2739, 0.4776, 0.8053], ["O", 0.8551, 0.1208, 0.845], ["O", 0.4503, 0.5493, 0.7519], ["O", 0.8733, 0.7813, 0.8066], ["O", 0.0539, 0.5805, 0.4657], ["O", 0.8648, 0.6296, 0.8803], ["Zr", 0.314, 0.2897, 0.8156], ["O", 0.5301, 0.1785, 0.5558], ["O", 0.2637, 0.7234, 0.4878], ["O", 0.0926, 0.4221, 0.7483], ["O", 0.9798, 0.7527, 0.9472], ["La", 0.1427, 0.8464, 0.6157], ["O", 0.9392, 0.3939, 0.6156], ["Zr", 0.1229, 0.6348, 0.524], ["O", 0.6206, 0.638, 0.9866], ["La", 0.7728, 0.1117, 0.9109], ["O", 0.5023, 0.801, 0.8829], ["O", 0.7261, 0.471, 0.7667], ["O", 0.5725, 0.0467, 0.4732], ["La", 0.513, 0.7188, 0.5237], ["O", 0.6456, 0.622, 0.8446], ["O", 0.1299, 0.0541, 0.5841], ["La", 0.977, 0.5386, 0.665], ["Zr", 0.6636, 0.0664, 0.5304], ["O", 0.8875, 0.4413, 0.8301], ["O", 0.3507, 0.9689, 0.6272], ["O", 0.7343, 0.5485, 0.6682], ["La", 0.0971, 0.1025, 0.7337], ["O", 0.997, 0.2284, 0.5411], ["O", 0.2043, 0.6644, 0.7424], ["O", 0.7256, 0.9128, 0.8649], ["O", 0.0614, 0.5031, 0.9005], ["La", 0.8271, 0.4007, 0.5463], ["Zr", 0.2884, 0.8353, 0.7223], ["Zr", 0.2548, 0.4504, 0.8986], ["O", 0.9357, 0.2842, 0.9469], ["O", 0.3364, 0.3002, 0.7449], ["La", 0.4575, 0.3695, 0.5339], ["O", 0.1434, 0.3379, 0.848], ["Zr", 0.0508, 0.6922, 0.8895], ["Zr", 0.8696, 0.8377, 0.6857], ["O", 0.0529, 0.8332, 0.5405], ["Zr", 0.1619, 0.2982, 0.5316], ["O", 0.1121, 0.1305, 0.9794], ["O", 0.5029, 0.7348, 0.6117], ["O", 0.8875, 0.3918, 0.4555], ["O", 0.8824, 0.872, 0.4478]]}, "definitions": "The barrier for holes is the channel's valence edge less the insulator's, and that for electrons is the insulator's conduction edge less the channel's. By our own rule, the glass's valence edge passes over one filled level for every 20 anions, which in oxides usually puts it 0.2 to 0.7 eV under the highest, and with nitrogen can put it further. Its conduction edge passes over up to as many empty levels that are spread over fewer than ten atoms.", "run_times": ["r²SCAN and HSE06 on the channel's crystal in our DFT code (8 atoms): 26 s on 16 vCPUs (Intel Xeon).", "melt, quench and vibrations of the glass with PET-MAD, 6 runs (97 atoms): 1,274 to 2,112 s each on 4 vCPUs (AMD EPYC, Intel Xeon).", "r²SCAN relaxation of the glass in our DFT code, 6 runs (97 atoms): 145 to 419 s each on 16 vCPUs (AMD EPYC).", "levels of the glass in our DFT code, once with HSE06 and twice with dielectric-dependent PBE0, 6 runs (97 atoms): 240 to 477 s each on 16 vCPUs (AMD EPYC, Intel Xeon).", "melt and quench of the insulator on the channel with PET-MAD, 10 runs (218 atoms): 539 to 1,096 s each on 16 vCPUs (AMD EPYC, Intel Xeon).", "r²SCAN relaxation of the stack in our DFT code, 10 runs (218 atoms): 180 to 417 s each on 16 vCPUs (AMD EPYC, Intel Xeon)."]}